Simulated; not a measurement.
{"formula": "SrCa3Pt", "space_group": "C2", "property": "relaxed structure and formation energy", "method": {"name": "r²SCAN", "program": "our DFT code", "known_error": "On alloys and other crystals with few anions or none in our tests, it missed measured formation enthalpies by 0.05 eV per atom and volumes by 1.5% on average. Its competing phases and elements may have used any of our builds. Put on one zero, their energies agreed within 0.13 meV per atom in nine of ten, but about one magnetic run in fifty ended in another state."}, "notes": ["A learned potential took the relaxation's first steps, and DFT finished it. No distortion of lower symmetry was looked for, except any that an order of spins or orbitals brings, so the crystal may be unstable against one.", "The values with spin–orbit coupling rest on a further run, with no atom moved. All the others leave it out. In our tests on six compounds, our DFT code and VASP differed by 0.01 eV per atom on average in the coupling's effect on the formation energy.", "The hull is built from a list of measured and predicted phases of these elements, in the same method. Most of those were relaxed by a learned potential and then loosely by DFT, which in a few left the potential's cell as it was.", "In our tests the cohesive energies of 22 transition metals missed by 0.4 eV per atom on average, and a compound carries its elements' errors in proportion.", "The states at the Fermi level are averaged over about 0.1 eV.", "A label such as Ca1 counts that element's sites, in the structure's order.", "The formation energy is relative to fcc Sr (ferromagnetic in r²SCAN, unlike the real metal; the moments lower that metal by about 8 meV per Sr atom), fcc Ca and fcc Pt."], "values": {"formation_energy_eV_per_atom": -0.479, "energy_above_hull_meV_per_atom": 41, "cohesive_energy_eV_per_atom": 3.22, "band_gap_eV": 0.0, "states_at_fermi_level_per_eV_per_atom": 0.56, "unenhanced_sommerfeld_coefficient_mJ_per_K2_per_mol_of_atoms": 1.32, "density_g_per_cm3": 3.66, "volume_Å3_per_atom": 36.54, "magnetic_order": "none", "formation_energy_with_spin_orbit_eV_per_atom": -0.46, "band_gap_with_spin_orbit_eV": 0.0, "states_at_fermi_level_with_spin_orbit_per_eV_per_atom": 0.58, "dimensions_of_bonding": 3, "is_polar": true, "nearest_neighbours_Å": {"Ca–Pt": 2.81, "Sr–Pt": 2.94}, "neighbours": {"Sr": "2 Pt at 2.94 and 3.33 Å and 2 Ca at 3.55 and 3.69 Å", "Ca1": "2 Pt at 2.89 and 3.39 Å, 1 Sr at 3.55 Å and 1 Ca at 3.68 Å", "Ca2": "2 Pt at 2.81 and 3.22 Å, 1 Ca at 3.40 Å and 1 Sr at 3.69 Å", "Ca3": "2 Pt at 2.88 and 3.20 Å and 2 Ca at 3.40 and 3.68 Å", "Pt1": "6 Ca (2 at 2.81, 2 at 3.20 and 2 at 3.39 Å) and 2 Sr at 2.94 Å", "Pt2": "6 Ca (2 at 2.88, 2 at 2.89 and 2 at 3.22 Å) and 2 Sr at 3.33 Å"}, "shortest_distances_of_other_pairs_Å": {"Sr–Sr": 3.95}, "lowest_mixture_of_other_formulas": [{"formula": "Ca5Pt2", "space_group": "C2/c", "share_of_atoms": 0.7, "formation_energy_eV_per_atom": -0.738, "structure_is_from": "the Materials Project"}, {"formula": "Sr2Ca", "space_group": "P-3m1", "share_of_atoms": 0.3, "formation_energy_eV_per_atom": -0.01, "structure_is_from": "our own calculations"}], "energy_above_that_mixture_meV_per_atom": 41}, "structure": {"cell": {"a": 8.437, "b": 13.146, "c": 7.801, "beta": 122.36}, "sites": [["Sr", "4c", 0.0717, 0, 0.2969], ["Ca", "4c", 0.0674, 0.4433, 0.7934], ["Ca", "4c", 0.2206, 0.6989, 0.3091], ["Ca", "4c", 0.2241, 0.745, 0.8121], ["Pt", "2a", 0, 0.8398, 0], ["Pt", "2b", 0, 0.5984, 0.5]], "relaxed_in": "r²SCAN", "before_relaxation": {"source": "a calculated one from the Alexandria database", "space_group": "C2", "cell": {"a": 8.367, "b": 13.175, "c": 7.808, "beta": 122.03}, "sites": [["Sr", "4c", 0.0659, 0, 0.2932], ["Ca", "4c", 0.0624, 0.4417, 0.7898], ["Ca", "4c", 0.2248, 0.6996, 0.3166], ["Ca", "4c", 0.2275, 0.7431, 0.818], ["Pt", "2a", 0, 0.8377, 0], ["Pt", "2b", 0, 0.5983, 0.5]]}}, "notes_on_the_results": {"notes": ["Another structure of this formula, one from OQMD in space group Cmmm, lies 8 meV per atom below the crystal. That structure has a formation energy of −0.487 eV per atom and 35.2 Å³ per atom, and is listed with 10 atoms in its primitive cell. On its own mesh of k-points, that structure's gap is zero in r²SCAN.", "No lower state came from starting with parallel or opposed spins. The relaxation ended with a net 0.27 μB in its cell of 10 atoms, which counts as only a trace, so the final run had no spin."]}, "run_times": {"relaxation_and_ground_state": ["The learned potential PET-MAD, first guess at the structure, which DFT may not use (10 atoms): 15 s on 4 vCPUs (AMD EPYC).", "Our DFT code, r²SCAN single point, 2 runs (10 atoms): 32 s (96 k-points, light settings) and 2.0 min (3×3×3 k-mesh, spin-polarised) on 4 vCPUs (Intel Xeon).", "Our DFT code, r²SCAN single point, 9 runs (10 atoms, 96 k-points, spin-polarised, light settings): 25 to 83 s each on 16 vCPUs (Intel Xeon), summing to 8.0 min.", "Our DFT code, r²SCAN relaxation, 2 runs (10 atoms): 55 s (256 k-points, 4 steps) and 1.9 min (96 k-points, spin-polarised, 5 steps) on 16 vCPUs (Intel Xeon).", "Our DFT code, r²SCAN single point with band energies (10 atoms, 5×5×5 k-mesh, bands at 183 k-points): 31 s on 16 vCPUs (Intel Xeon).", "Our DFT code, r²SCAN single point with density of states (10 atoms, 60 k-points, 480-point k-mesh for the density of states): 39 s on 16 vCPUs (Intel Xeon).", "Our DFT code, r²SCAN+SOC single point with density of states (10 atoms, 60 k-points, 480-point k-mesh for the density of states): 2.1 min on 16 vCPUs (Intel Xeon).", "Together these used 3.9 vCPU-hours."]}}